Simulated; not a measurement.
{"formula": "AuAsO4", "space_group": "I-4", "property": "Pockels effect", "method": {"name": "r²SCAN perturbation theory for χ⁽²⁾, the Raman tensors, the Born charges and the vibrations at Γ, in a clamped cell at 0 K and at low optical frequency", "program": "The DFT code, with our own scripts for combining those by Veithen, Gonze and Ghosez's formula", "known_error": "In our tests on ten bulk crystals with gaps over 1.5 eV in r²SCAN, a main entry was typically 16% from the measured one and 0.6 to 1.3 times it, but three or four times off against films of AlN and GaN, and other entries were rougher."}, "notes": ["r is in Voigt's notation, with x, y and z along a, b and c. Symmetry gives the entries that aren't listed, and all change sign in the inverted crystal.", "Each largest value is over all polarisations of the light and directions of the field. The field's sense, which isn't given, is the one that makes r positive, and its parts' signs follow that.", "A field E changes the refractive index n by −n³rE/2.", "The values leave out spin–orbit coupling.", "The remaining notes are on the crystal's structure and ground state.", "In our tests on compounds of Rh, Ir, Pd, Pt or Au with oxygen or a halogen, the gap in r²SCAN was typically 30 to 50% narrower than HSE06's, which may itself be too wide."], "values": {"largest_r_pm_per_V": 5.78, "largest_n3r_pm_per_V": 52.8, "largest_n3r_over_the_permittivity_along_the_field_pm_per_V": 9.17, "of_the_largest_r": {"light_polarised": "at θ = 48° from z and φ = −18° from x", "field": "at θ = 72° from z and φ = −24° from x", "electrons_part_pm_per_V": 4.98, "ions_part_pm_per_V": 0.8, "clamped_permittivity_along_the_field": 7.63, "vibrations_that_give_most": [{"frequency_cm-1": 746, "part_pm_per_V": 0.29, "kinetic_energy": "85% on O and 14% on As"}, {"frequency_cm-1": 537, "part_pm_per_V": 0.16, "kinetic_energy": "84% on O"}, {"frequency_cm-1": 288, "part_pm_per_V": 0.13, "kinetic_energy": "44% on As, 32% on O and 24% on Au"}]}, "of_the_largest_n3r": {"light_polarised": "at θ = 61° from z and φ = −18° from x", "field": "at θ = 62° from z and φ = −24° from x", "refractive_index": 2.149, "r_pm_per_V": 5.32, "electrons_part_pm_per_V": 4.58, "ions_part_pm_per_V": 0.74, "vibrations_that_give_most": [{"frequency_cm-1": 746, "part_pm_per_V": 0.23, "kinetic_energy": "85% on O and 14% on As"}, {"frequency_cm-1": 302, "part_pm_per_V": 0.17, "kinetic_energy": "79% on O and 21% on As"}]}, "of_the_largest_n3r_over_the_permittivity": {"light_polarised": "at θ = 79° from z and φ = −18° from x", "field": "at θ = 13° from z and φ = −24° from x", "refractive_index": 2.281, "r_pm_per_V": 3.57, "electrons_part_pm_per_V": 3.06, "ions_part_pm_per_V": 0.51, "clamped_permittivity_along_the_field": 4.62, "vibrations_that_give_most": [{"frequency_cm-1": 302, "part_pm_per_V": 0.44, "kinetic_energy": "79% on O and 21% on As"}, {"frequency_cm-1": 538, "part_pm_per_V": 0.18, "kinetic_energy": "92% on O"}]}, "r_pm_per_V": {"r51": 4.11, "r41": -3.67, "r13": 2.7, "r63": -1.9}, "electrons_parts_pm_per_V": {"r51": 3.05, "r41": -3.72, "r13": 1.85, "r63": -2.26}, "ions_parts_pm_per_V": {"r51": 1.07, "r41": 0.06, "r13": 0.85, "r63": 0.37}, "refractive_indices_for_light_polarised": {"across c": 2.307, "along c": 1.799}}, "structure": {"cell": {"a": 6.035, "c": 4.471}, "sites": [["Au", "2a", 0, 0, 0], ["As", "2c", 0, 0.5, 0.25], ["O", "8g", 0.1175, 0.3081, 0.0198]], "relaxed_in": "r²SCAN", "starting_structure": "a calculated one from the Open Quantum Materials Database"}, "ground_state": {"method": "r²SCAN", "program": "dft", "energy_above_hull_meV_per_atom": 51, "magnetic_order": "none"}, "notes_on_the_results": {"notes": ["The electrons' response keeps r²SCAN's own gap, which is about 2.4 eV on its k-mesh, though a mesh can miss the band edges. The cell is clamped, as above its acoustic resonances, so the part that a piezoelectric strain adds is left out.", "The remaining notes are on the crystal's structure and ground state.", "The crystal lies 51 meV per atom above another structure of this formula, one from the Materials Project in space group C2/c."]}, "run_times": {"this_property": ["r²SCAN DFPT Raman tensors and χ⁽²⁾ with their ground state (6 atoms, 5×5×5 k-mesh, 6×6×6 k-mesh for the density and further k-points of its own for the field's response): 35 s on 16 vCPUs (Intel Xeon).", "r²SCAN DFPT Γ-point phonons, permittivity and Born charges with their ground state (6 atoms, 192 k-points, further k-points of its own for the field's response): 16 s on 16 vCPUs (Intel Xeon).", "Together these used 14 vCPU-minutes."]}}